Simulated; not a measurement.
{"series": "O K edges: oxygen vacancies in amorphous In–Ga–Zn oxides in which Zn is 2/3 of the cations", "what_changes": "how much of the rest is Ga, in place of In, and the rate of cooling where the members' names differ in it", "about": "These values are gathered from the members' own records, and the series may have further members that aren't given here. A pair of members is compared in the methods that have both. The methods disagree on it if two put it in opposite orders, each by more than any stated margin, and it's otherwise too close to tell if one is within that margin. Signs are counted likewise. A percentage is null where the mean size is within the margin. Agreement between methods doesn't show that they're right.", "quantities": [{"quantity": "the mean over a film of the change from the perfect film in the edge of the most changed O within 4 Å at charge +2, in eV", "methods_and_checks": ["Plane-wave PAW DFT in VASP 6.6.1, with the potentials In_d, Ga_d_GW, Zn, O and H, at 450 eV, in a periodic amorphous cell of about 72 metal atoms, made self-consistent at the one k-point (¼, ¼, ¼). Each run begins with a rough one in PBEsol, which in a charged cell gives a BRMIX warning, as it starts from neutral atoms. Every run is a single point at a structure that r²SCAN relaxed in our DFT code, in a cell that a learned potential had quenched. A defect's structure is a minimum from a search about one site. It needn't be the lowest there, nor its charge the stable one. The cell has one defect for about 100 O, and a uniform background cancels any charge. Its O are matched to the perfect film's by the least movement, which also names any vacant site, and a distance from the defect is from the nearest of that site and its H. The O K edge is the absorption of X-rays by one O's 1s electron, in the dipole approximation, as the mean of three polarisations. The cell is made self-consistent, without spin, with a whole 1s electron or half of one taken from that O and from the cell, in the meta-GGA r²SCAN or LAK. With that density held, the empty levels are found at four special k-points. A line's energy is its level, plus the cost in total energy of the whole hole in the same functional, plus one constant for each method, which puts crystalline ZnO's highest peak at 537.6 eV, the median of seven published spectra, which span 1.1 eV. Lines are Gaussians, 1 eV wide at half height, and there are no vibrations or excitations of a second electron. Everything is for 528 to 548 eV. The edge is where the cross-section first reaches 0.25 Mb, the mean energy is weighted by it, and a peak is a maximum that stands out by 3% of the highest. An initial-state shift is the depth of r²SCAN's 1s level with no hole, less the mean in the perfect cell. For that, the levels of the half of the atoms that lie furthest from the defect are aligned with the perfect cell's. The O is the hydroxyl's, or at a vacancy the one within 4 Å whose level the vacancy changes most, up or down. It's compared with the O at the same site of the perfect film. A film's spectrum would be the mean over all its O. In, Ga and Zn count as bonded to O within 2.65, 2.35 and 2.5 Å, and to H within 2.45, 2.2 and 2.25, and H to O within 1.3. At three sites in r²SCAN with a whole hole, a 3×3×3 mesh in place of the four k-points changed the cross-section by 1% on average, and moved the edge and peaks by at most 0.1 eV, though a faint peak can come or go. No larger cell was tried, and no second code has repeated a spectrum. Six measured peaks of crystalline β-Ga₂O₃, In₂O₃ and Mg(OH)₂ were compared with our nearest ones. On the scale that we had fixed beforehand, from the highest peaks of ZnO and MgO, r²SCAN's with a whole hole were 1.0 eV off on average, or 30% of the peaks' spacing, which misses our bar of 15%. That matched different peaks of MgO, so after seeing the spectra we set the scale here on ZnO alone. On it the miss is 0.5 eV (15%) with a whole hole in either functional, which is no fresh test. Half a hole does as well on the oxides, but gives no separate first peak in the hydroxide. The heights weren't checked, and we found no measured spectrum of a film like these or of a defect. Sites with no such form, which can be most of them, give no value. Two sites that lead to one form count once, and a quantity is over those that have it in all its methods. The methods share their atoms, so they can agree on a difference that is only the sample's scatter."], "members": [{"member": "In:Ga:Zn = 1:0:2, cooled at 10 K/ps", "note": "Over 31 values, with a standard error of about 0.06. In 13, the form leaves a lasting rearrangement of the film. In 1, the form relaxes to another structure in HSE06. In 5, the form lies over another that a wider search found at its site.", "r²SCAN, whole hole": -0.19, "r²SCAN, half a hole": -0.22, "LAK, whole hole": -0.24}, {"member": "In:Ga:Zn = 1:1:4, cooled at 10 K/ps", "note": "Over 24 values, with a standard error of about 0.10. In 6, the form leaves a lasting rearrangement of the film. In 2, the form lies over another that a wider search found at its site.", "r²SCAN, whole hole": -0.12, "r²SCAN, half a hole": -0.19, "LAK, whole hole": -0.16}, {"member": "In:Ga:Zn = 0:1:2, cooled at 30 K/ps", "note": "Over 31 values, with a standard error of about 0.08. In 6, the form lies over another that a wider search found at its site. In 18, the form leaves a lasting rearrangement of the film.", "r²SCAN, whole hole": -0.08, "r²SCAN, half a hole": -0.12, "LAK, whole hole": -0.14}], "agreement": {"margin": 0.14, "all methods": {"on_each_member's_sign": {"agree": 1, "disagree": 0, "too_close_to_tell": 2}, "on_each_pair's_order": {"agree": 0, "disagree": 0, "too_close_to_tell": 3}}, "r²SCAN, half a hole against r²SCAN, whole hole": {"on_each_member's_sign": {"agree": 1, "disagree": 0, "too_close_to_tell": 2}, "on_each_pair's_order": {"agree": 0, "disagree": 0, "too_close_to_tell": 3}, "mean_difference": -0.0467, "mean_absolute_difference_as_percent_of_the_mean_size": null, "mean_absolute_difference_in_changes_between_members_as_percent_of_their_mean_size": null}, "LAK, whole hole against r²SCAN, whole hole": {"on_each_member's_sign": {"agree": 1, "disagree": 0, "too_close_to_tell": 2}, "on_each_pair's_order": {"agree": 0, "disagree": 0, "too_close_to_tell": 3}, "mean_difference": -0.05, "mean_absolute_difference_as_percent_of_the_mean_size": null, "mean_absolute_difference_in_changes_between_members_as_percent_of_their_mean_size": null}}}, {"quantity": "the mean over a film of the change from the perfect film in the edge of the most changed O within 4 Å at charge 0, in eV", "methods_and_checks": ["Plane-wave PAW DFT in VASP 6.6.1, with the potentials In_d, Ga_d_GW, Zn, O and H, at 450 eV, in a periodic amorphous cell of about 72 metal atoms, made self-consistent at the one k-point (¼, ¼, ¼). Each run begins with a rough one in PBEsol, which in a charged cell gives a BRMIX warning, as it starts from neutral atoms. Every run is a single point at a structure that r²SCAN relaxed in our DFT code, in a cell that a learned potential had quenched. A defect's structure is a minimum from a search about one site. It needn't be the lowest there, nor its charge the stable one. The cell has one defect for about 100 O, and a uniform background cancels any charge. Its O are matched to the perfect film's by the least movement, which also names any vacant site, and a distance from the defect is from the nearest of that site and its H. The O K edge is the absorption of X-rays by one O's 1s electron, in the dipole approximation, as the mean of three polarisations. The cell is made self-consistent, without spin, with a whole 1s electron or half of one taken from that O and from the cell, in the meta-GGA r²SCAN or LAK. With that density held, the empty levels are found at four special k-points. A line's energy is its level, plus the cost in total energy of the whole hole in the same functional, plus one constant for each method, which puts crystalline ZnO's highest peak at 537.6 eV, the median of seven published spectra, which span 1.1 eV. Lines are Gaussians, 1 eV wide at half height, and there are no vibrations or excitations of a second electron. Everything is for 528 to 548 eV. The edge is where the cross-section first reaches 0.25 Mb, the mean energy is weighted by it, and a peak is a maximum that stands out by 3% of the highest. An initial-state shift is the depth of r²SCAN's 1s level with no hole, less the mean in the perfect cell. For that, the levels of the half of the atoms that lie furthest from the defect are aligned with the perfect cell's. The O is the hydroxyl's, or at a vacancy the one within 4 Å whose level the vacancy changes most, up or down. It's compared with the O at the same site of the perfect film. A film's spectrum would be the mean over all its O. In, Ga and Zn count as bonded to O within 2.65, 2.35 and 2.5 Å, and to H within 2.45, 2.2 and 2.25, and H to O within 1.3. At three sites in r²SCAN with a whole hole, a 3×3×3 mesh in place of the four k-points changed the cross-section by 1% on average, and moved the edge and peaks by at most 0.1 eV, though a faint peak can come or go. No larger cell was tried, and no second code has repeated a spectrum. Six measured peaks of crystalline β-Ga₂O₃, In₂O₃ and Mg(OH)₂ were compared with our nearest ones. On the scale that we had fixed beforehand, from the highest peaks of ZnO and MgO, r²SCAN's with a whole hole were 1.0 eV off on average, or 30% of the peaks' spacing, which misses our bar of 15%. That matched different peaks of MgO, so after seeing the spectra we set the scale here on ZnO alone. On it the miss is 0.5 eV (15%) with a whole hole in either functional, which is no fresh test. Half a hole does as well on the oxides, but gives no separate first peak in the hydroxide. The heights weren't checked, and we found no measured spectrum of a film like these or of a defect. Sites with no such form, which can be most of them, give no value. Two sites that lead to one form count once, and a quantity is over those that have it in all its methods. The methods share their atoms, so they can agree on a difference that is only the sample's scatter."], "members": [{"member": "In:Ga:Zn = 1:0:2, cooled at 10 K/ps", "note": "Over 26 values, with a standard error of about 0.05. In 8, the form is shallow in r²SCAN, and may ionise in a larger cell. In 5, the form leaves a lasting rearrangement of the film. In 2, the form relaxes to another structure in HSE06. In 1, the form lies over another that a wider search found at its site.", "r²SCAN, whole hole": -0.27, "r²SCAN, half a hole": -0.38, "LAK, whole hole": -0.28}, {"member": "In:Ga:Zn = 1:1:4, cooled at 10 K/ps", "note": "Over 25 values, with a standard error of about 0.07. In 2, the form is shallow in r²SCAN, and may ionise in a larger cell. In 1, the form lies over another that a wider search found at its site. In 2, the form leaves a lasting rearrangement of the film.", "r²SCAN, whole hole": -0.21, "r²SCAN, half a hole": -0.33, "LAK, whole hole": -0.23}, {"member": "In:Ga:Zn = 0:1:2, cooled at 30 K/ps", "note": "Over 28 values, with a standard error of about 0.06. In 7, the form leaves a lasting rearrangement of the film.", "r²SCAN, whole hole": -0.31, "r²SCAN, half a hole": -0.44, "LAK, whole hole": -0.3}], "agreement": {"margin": 0.1, "all methods": {"on_each_member's_sign": {"agree": 3, "disagree": 0}, "on_each_pair's_order": {"agree": 0, "disagree": 0, "too_close_to_tell": 3}}, "r²SCAN, half a hole against r²SCAN, whole hole": {"on_each_member's_sign": {"agree": 3, "disagree": 0}, "on_each_pair's_order": {"agree": 0, "disagree": 0, "too_close_to_tell": 3}, "mean_difference": -0.12, "mean_absolute_difference_as_percent_of_the_mean_size": 45.6, "mean_absolute_difference_in_changes_between_members_as_percent_of_their_mean_size": null}, "LAK, whole hole against r²SCAN, whole hole": {"on_each_member's_sign": {"agree": 3, "disagree": 0}, "on_each_pair's_order": {"agree": 0, "disagree": 0, "too_close_to_tell": 3}, "mean_difference": -0.00667, "mean_absolute_difference_as_percent_of_the_mean_size": 5.1, "mean_absolute_difference_in_changes_between_members_as_percent_of_their_mean_size": null}}}, {"quantity": "the mean over a film of the change from the perfect film in the mean energy of the most changed O within 4 Å at charge +2, in eV", "methods_and_checks": ["Plane-wave PAW DFT in VASP 6.6.1, with the potentials In_d, Ga_d_GW, Zn, O and H, at 450 eV, in a periodic amorphous cell of about 72 metal atoms, made self-consistent at the one k-point (¼, ¼, ¼). Each run begins with a rough one in PBEsol, which in a charged cell gives a BRMIX warning, as it starts from neutral atoms. Every run is a single point at a structure that r²SCAN relaxed in our DFT code, in a cell that a learned potential had quenched. A defect's structure is a minimum from a search about one site. It needn't be the lowest there, nor its charge the stable one. The cell has one defect for about 100 O, and a uniform background cancels any charge. Its O are matched to the perfect film's by the least movement, which also names any vacant site, and a distance from the defect is from the nearest of that site and its H. The O K edge is the absorption of X-rays by one O's 1s electron, in the dipole approximation, as the mean of three polarisations. The cell is made self-consistent, without spin, with a whole 1s electron or half of one taken from that O and from the cell, in the meta-GGA r²SCAN or LAK. With that density held, the empty levels are found at four special k-points. A line's energy is its level, plus the cost in total energy of the whole hole in the same functional, plus one constant for each method, which puts crystalline ZnO's highest peak at 537.6 eV, the median of seven published spectra, which span 1.1 eV. Lines are Gaussians, 1 eV wide at half height, and there are no vibrations or excitations of a second electron. Everything is for 528 to 548 eV. The edge is where the cross-section first reaches 0.25 Mb, the mean energy is weighted by it, and a peak is a maximum that stands out by 3% of the highest. An initial-state shift is the depth of r²SCAN's 1s level with no hole, less the mean in the perfect cell. For that, the levels of the half of the atoms that lie furthest from the defect are aligned with the perfect cell's. The O is the hydroxyl's, or at a vacancy the one within 4 Å whose level the vacancy changes most, up or down. It's compared with the O at the same site of the perfect film. A film's spectrum would be the mean over all its O. In, Ga and Zn count as bonded to O within 2.65, 2.35 and 2.5 Å, and to H within 2.45, 2.2 and 2.25, and H to O within 1.3. At three sites in r²SCAN with a whole hole, a 3×3×3 mesh in place of the four k-points changed the cross-section by 1% on average, and moved the edge and peaks by at most 0.1 eV, though a faint peak can come or go. No larger cell was tried, and no second code has repeated a spectrum. Six measured peaks of crystalline β-Ga₂O₃, In₂O₃ and Mg(OH)₂ were compared with our nearest ones. On the scale that we had fixed beforehand, from the highest peaks of ZnO and MgO, r²SCAN's with a whole hole were 1.0 eV off on average, or 30% of the peaks' spacing, which misses our bar of 15%. That matched different peaks of MgO, so after seeing the spectra we set the scale here on ZnO alone. On it the miss is 0.5 eV (15%) with a whole hole in either functional, which is no fresh test. Half a hole does as well on the oxides, but gives no separate first peak in the hydroxide. The heights weren't checked, and we found no measured spectrum of a film like these or of a defect. Sites with no such form, which can be most of them, give no value. Two sites that lead to one form count once, and a quantity is over those that have it in all its methods. The methods share their atoms, so they can agree on a difference that is only the sample's scatter."], "members": [{"member": "In:Ga:Zn = 1:0:2, cooled at 10 K/ps", "note": "Over 31 values, with a standard error of about 0.04. In 13, the form leaves a lasting rearrangement of the film. In 1, the form relaxes to another structure in HSE06. In 5, the form lies over another that a wider search found at its site.", "r²SCAN, whole hole": -0.16, "r²SCAN, half a hole": -0.2, "LAK, whole hole": -0.18}, {"member": "In:Ga:Zn = 1:1:4, cooled at 10 K/ps", "note": "Over 24 values, with a standard error of about 0.05. In 6, the form leaves a lasting rearrangement of the film. In 2, the form lies over another that a wider search found at its site.", "r²SCAN, whole hole": -0.12, "r²SCAN, half a hole": -0.16, "LAK, whole hole": -0.14}, {"member": "In:Ga:Zn = 0:1:2, cooled at 30 K/ps", "note": "Over 31 values, with a standard error of about 0.05. In 6, the form lies over another that a wider search found at its site. In 18, the form leaves a lasting rearrangement of the film.", "r²SCAN, whole hole": -0.05, "r²SCAN, half a hole": -0.09, "LAK, whole hole": -0.08}], "agreement": {"margin": 0.08, "all methods": {"on_each_member's_sign": {"agree": 2, "disagree": 0, "too_close_to_tell": 1}, "on_each_pair's_order": {"agree": 1, "disagree": 0, "too_close_to_tell": 2}}, "r²SCAN, half a hole against r²SCAN, whole hole": {"on_each_member's_sign": {"agree": 2, "disagree": 0, "too_close_to_tell": 1}, "on_each_pair's_order": {"agree": 1, "disagree": 0, "too_close_to_tell": 2}, "mean_difference": -0.04, "mean_absolute_difference_as_percent_of_the_mean_size": 36.4, "mean_absolute_difference_in_changes_between_members_as_percent_of_their_mean_size": null}, "LAK, whole hole against r²SCAN, whole hole": {"on_each_member's_sign": {"agree": 2, "disagree": 0, "too_close_to_tell": 1}, "on_each_pair's_order": {"agree": 1, "disagree": 0, "too_close_to_tell": 2}, "mean_difference": -0.0233, "mean_absolute_difference_as_percent_of_the_mean_size": 21.2, "mean_absolute_difference_in_changes_between_members_as_percent_of_their_mean_size": null}}}, {"quantity": "the mean over a film of the change from the perfect film in the mean energy of the most changed O within 4 Å at charge 0, in eV", "methods_and_checks": ["Plane-wave PAW DFT in VASP 6.6.1, with the potentials In_d, Ga_d_GW, Zn, O and H, at 450 eV, in a periodic amorphous cell of about 72 metal atoms, made self-consistent at the one k-point (¼, ¼, ¼). Each run begins with a rough one in PBEsol, which in a charged cell gives a BRMIX warning, as it starts from neutral atoms. Every run is a single point at a structure that r²SCAN relaxed in our DFT code, in a cell that a learned potential had quenched. A defect's structure is a minimum from a search about one site. It needn't be the lowest there, nor its charge the stable one. The cell has one defect for about 100 O, and a uniform background cancels any charge. Its O are matched to the perfect film's by the least movement, which also names any vacant site, and a distance from the defect is from the nearest of that site and its H. The O K edge is the absorption of X-rays by one O's 1s electron, in the dipole approximation, as the mean of three polarisations. The cell is made self-consistent, without spin, with a whole 1s electron or half of one taken from that O and from the cell, in the meta-GGA r²SCAN or LAK. With that density held, the empty levels are found at four special k-points. A line's energy is its level, plus the cost in total energy of the whole hole in the same functional, plus one constant for each method, which puts crystalline ZnO's highest peak at 537.6 eV, the median of seven published spectra, which span 1.1 eV. Lines are Gaussians, 1 eV wide at half height, and there are no vibrations or excitations of a second electron. Everything is for 528 to 548 eV. The edge is where the cross-section first reaches 0.25 Mb, the mean energy is weighted by it, and a peak is a maximum that stands out by 3% of the highest. An initial-state shift is the depth of r²SCAN's 1s level with no hole, less the mean in the perfect cell. For that, the levels of the half of the atoms that lie furthest from the defect are aligned with the perfect cell's. The O is the hydroxyl's, or at a vacancy the one within 4 Å whose level the vacancy changes most, up or down. It's compared with the O at the same site of the perfect film. A film's spectrum would be the mean over all its O. In, Ga and Zn count as bonded to O within 2.65, 2.35 and 2.5 Å, and to H within 2.45, 2.2 and 2.25, and H to O within 1.3. At three sites in r²SCAN with a whole hole, a 3×3×3 mesh in place of the four k-points changed the cross-section by 1% on average, and moved the edge and peaks by at most 0.1 eV, though a faint peak can come or go. No larger cell was tried, and no second code has repeated a spectrum. Six measured peaks of crystalline β-Ga₂O₃, In₂O₃ and Mg(OH)₂ were compared with our nearest ones. On the scale that we had fixed beforehand, from the highest peaks of ZnO and MgO, r²SCAN's with a whole hole were 1.0 eV off on average, or 30% of the peaks' spacing, which misses our bar of 15%. That matched different peaks of MgO, so after seeing the spectra we set the scale here on ZnO alone. On it the miss is 0.5 eV (15%) with a whole hole in either functional, which is no fresh test. Half a hole does as well on the oxides, but gives no separate first peak in the hydroxide. The heights weren't checked, and we found no measured spectrum of a film like these or of a defect. Sites with no such form, which can be most of them, give no value. Two sites that lead to one form count once, and a quantity is over those that have it in all its methods. The methods share their atoms, so they can agree on a difference that is only the sample's scatter."], "members": [{"member": "In:Ga:Zn = 1:0:2, cooled at 10 K/ps", "note": "Over 26 values, with a standard error of about 0.03. In 8, the form is shallow in r²SCAN, and may ionise in a larger cell. In 5, the form leaves a lasting rearrangement of the film. In 2, the form relaxes to another structure in HSE06. In 1, the form lies over another that a wider search found at its site.", "r²SCAN, whole hole": 0.01, "r²SCAN, half a hole": -0.07, "LAK, whole hole": 0.01}, {"member": "In:Ga:Zn = 1:1:4, cooled at 10 K/ps", "note": "Over 25 values, with a standard error of about 0.04. In 2, the form is shallow in r²SCAN, and may ionise in a larger cell. In 1, the form lies over another that a wider search found at its site. In 2, the form leaves a lasting rearrangement of the film.", "r²SCAN, whole hole": -0.07, "r²SCAN, half a hole": -0.13, "LAK, whole hole": -0.07}, {"member": "In:Ga:Zn = 0:1:2, cooled at 30 K/ps", "note": "Over 28 values, with a standard error of about 0.03. In 7, the form leaves a lasting rearrangement of the film.", "r²SCAN, whole hole": 0.0, "r²SCAN, half a hole": -0.08, "LAK, whole hole": 0.0}], "agreement": {"margin": 0.06, "all methods": {"on_each_member's_sign": {"agree": 1, "disagree": 0, "too_close_to_tell": 2}, "on_each_pair's_order": {"agree": 0, "disagree": 0, "too_close_to_tell": 3}}, "r²SCAN, half a hole against r²SCAN, whole hole": {"on_each_member's_sign": {"agree": 1, "disagree": 0, "too_close_to_tell": 2}, "on_each_pair's_order": {"agree": 0, "disagree": 0, "too_close_to_tell": 3}, "mean_difference": -0.0733, "mean_absolute_difference_as_percent_of_the_mean_size": null, "mean_absolute_difference_in_changes_between_members_as_percent_of_their_mean_size": null}, "LAK, whole hole against r²SCAN, whole hole": {"on_each_member's_sign": {"agree": 1, "disagree": 0, "too_close_to_tell": 2}, "on_each_pair's_order": {"agree": 2, "disagree": 0, "too_close_to_tell": 1}, "mean_difference": 0.0, "mean_absolute_difference_as_percent_of_the_mean_size": null, "mean_absolute_difference_in_changes_between_members_as_percent_of_their_mean_size": null}}}, {"quantity": "the mean over a film of the edge of the most changed O within 4 Å at charge +2, in eV", "methods_and_checks": ["Plane-wave PAW DFT in VASP 6.6.1, with the potentials In_d, Ga_d_GW, Zn, O and H, at 450 eV, in a periodic amorphous cell of about 72 metal atoms, made self-consistent at the one k-point (¼, ¼, ¼). Each run begins with a rough one in PBEsol, which in a charged cell gives a BRMIX warning, as it starts from neutral atoms. Every run is a single point at a structure that r²SCAN relaxed in our DFT code, in a cell that a learned potential had quenched. A defect's structure is a minimum from a search about one site. It needn't be the lowest there, nor its charge the stable one. The cell has one defect for about 100 O, and a uniform background cancels any charge. Its O are matched to the perfect film's by the least movement, which also names any vacant site, and a distance from the defect is from the nearest of that site and its H. The O K edge is the absorption of X-rays by one O's 1s electron, in the dipole approximation, as the mean of three polarisations. The cell is made self-consistent, without spin, with a whole 1s electron or half of one taken from that O and from the cell, in the meta-GGA r²SCAN or LAK. With that density held, the empty levels are found at four special k-points. A line's energy is its level, plus the cost in total energy of the whole hole in the same functional, plus one constant for each method, which puts crystalline ZnO's highest peak at 537.6 eV, the median of seven published spectra, which span 1.1 eV. Lines are Gaussians, 1 eV wide at half height, and there are no vibrations or excitations of a second electron. Everything is for 528 to 548 eV. The edge is where the cross-section first reaches 0.25 Mb, the mean energy is weighted by it, and a peak is a maximum that stands out by 3% of the highest. An initial-state shift is the depth of r²SCAN's 1s level with no hole, less the mean in the perfect cell. For that, the levels of the half of the atoms that lie furthest from the defect are aligned with the perfect cell's. The O is the hydroxyl's, or at a vacancy the one within 4 Å whose level the vacancy changes most, up or down. It's compared with the O at the same site of the perfect film. A film's spectrum would be the mean over all its O. In, Ga and Zn count as bonded to O within 2.65, 2.35 and 2.5 Å, and to H within 2.45, 2.2 and 2.25, and H to O within 1.3. At three sites in r²SCAN with a whole hole, a 3×3×3 mesh in place of the four k-points changed the cross-section by 1% on average, and moved the edge and peaks by at most 0.1 eV, though a faint peak can come or go. No larger cell was tried, and no second code has repeated a spectrum. Six measured peaks of crystalline β-Ga₂O₃, In₂O₃ and Mg(OH)₂ were compared with our nearest ones. On the scale that we had fixed beforehand, from the highest peaks of ZnO and MgO, r²SCAN's with a whole hole were 1.0 eV off on average, or 30% of the peaks' spacing, which misses our bar of 15%. That matched different peaks of MgO, so after seeing the spectra we set the scale here on ZnO alone. On it the miss is 0.5 eV (15%) with a whole hole in either functional, which is no fresh test. Half a hole does as well on the oxides, but gives no separate first peak in the hydroxide. The heights weren't checked, and we found no measured spectrum of a film like these or of a defect. Sites with no such form, which can be most of them, give no value. Two sites that lead to one form count once, and a quantity is over those that have it in all its methods. The methods share their atoms, so they can agree on a difference that is only the sample's scatter."], "members": [{"member": "In:Ga:Zn = 1:0:2, cooled at 10 K/ps", "note": "Over 31 values, with a standard error of about 0.07. In 13, the form leaves a lasting rearrangement of the film. In 1, the form relaxes to another structure in HSE06. In 5, the form lies over another that a wider search found at its site.", "r²SCAN, whole hole": 531.48, "r²SCAN, half a hole": 531.25, "LAK, whole hole": 531.37}, {"member": "In:Ga:Zn = 1:1:4, cooled at 10 K/ps", "note": "Over 24 values, with a standard error of about 0.11. In 6, the form leaves a lasting rearrangement of the film. In 2, the form lies over another that a wider search found at its site.", "r²SCAN, whole hole": 531.93, "r²SCAN, half a hole": 531.77, "LAK, whole hole": 531.83}, {"member": "In:Ga:Zn = 0:1:2, cooled at 30 K/ps", "note": "Over 31 values, with a standard error of about 0.09. In 6, the form lies over another that a wider search found at its site. In 18, the form leaves a lasting rearrangement of the film.", "r²SCAN, whole hole": 532.19, "r²SCAN, half a hole": 532.14, "LAK, whole hole": 532.03}], "agreement": {"margin": 0.15, "all methods": {"on_each_member's_sign": {"agree": 3, "disagree": 0}, "on_each_pair's_order": {"agree": 3, "disagree": 0}}, "r²SCAN, half a hole against r²SCAN, whole hole": {"on_each_member's_sign": {"agree": 3, "disagree": 0}, "on_each_pair's_order": {"agree": 3, "disagree": 0}, "mean_difference": -0.147, "mean_absolute_difference_as_percent_of_the_mean_size": 0.0, "mean_absolute_difference_in_changes_between_members_as_percent_of_their_mean_size": 25.4}, "LAK, whole hole against r²SCAN, whole hole": {"on_each_member's_sign": {"agree": 3, "disagree": 0}, "on_each_pair's_order": {"agree": 3, "disagree": 0}, "mean_difference": -0.123, "mean_absolute_difference_as_percent_of_the_mean_size": 0.0, "mean_absolute_difference_in_changes_between_members_as_percent_of_their_mean_size": 8.5}}}, {"quantity": "the mean over a film of the edge of the most changed O within 4 Å at charge 0, in eV", "methods_and_checks": ["Plane-wave PAW DFT in VASP 6.6.1, with the potentials In_d, Ga_d_GW, Zn, O and H, at 450 eV, in a periodic amorphous cell of about 72 metal atoms, made self-consistent at the one k-point (¼, ¼, ¼). Each run begins with a rough one in PBEsol, which in a charged cell gives a BRMIX warning, as it starts from neutral atoms. Every run is a single point at a structure that r²SCAN relaxed in our DFT code, in a cell that a learned potential had quenched. A defect's structure is a minimum from a search about one site. It needn't be the lowest there, nor its charge the stable one. The cell has one defect for about 100 O, and a uniform background cancels any charge. Its O are matched to the perfect film's by the least movement, which also names any vacant site, and a distance from the defect is from the nearest of that site and its H. The O K edge is the absorption of X-rays by one O's 1s electron, in the dipole approximation, as the mean of three polarisations. The cell is made self-consistent, without spin, with a whole 1s electron or half of one taken from that O and from the cell, in the meta-GGA r²SCAN or LAK. With that density held, the empty levels are found at four special k-points. A line's energy is its level, plus the cost in total energy of the whole hole in the same functional, plus one constant for each method, which puts crystalline ZnO's highest peak at 537.6 eV, the median of seven published spectra, which span 1.1 eV. Lines are Gaussians, 1 eV wide at half height, and there are no vibrations or excitations of a second electron. Everything is for 528 to 548 eV. The edge is where the cross-section first reaches 0.25 Mb, the mean energy is weighted by it, and a peak is a maximum that stands out by 3% of the highest. An initial-state shift is the depth of r²SCAN's 1s level with no hole, less the mean in the perfect cell. For that, the levels of the half of the atoms that lie furthest from the defect are aligned with the perfect cell's. The O is the hydroxyl's, or at a vacancy the one within 4 Å whose level the vacancy changes most, up or down. It's compared with the O at the same site of the perfect film. A film's spectrum would be the mean over all its O. In, Ga and Zn count as bonded to O within 2.65, 2.35 and 2.5 Å, and to H within 2.45, 2.2 and 2.25, and H to O within 1.3. At three sites in r²SCAN with a whole hole, a 3×3×3 mesh in place of the four k-points changed the cross-section by 1% on average, and moved the edge and peaks by at most 0.1 eV, though a faint peak can come or go. No larger cell was tried, and no second code has repeated a spectrum. Six measured peaks of crystalline β-Ga₂O₃, In₂O₃ and Mg(OH)₂ were compared with our nearest ones. On the scale that we had fixed beforehand, from the highest peaks of ZnO and MgO, r²SCAN's with a whole hole were 1.0 eV off on average, or 30% of the peaks' spacing, which misses our bar of 15%. That matched different peaks of MgO, so after seeing the spectra we set the scale here on ZnO alone. On it the miss is 0.5 eV (15%) with a whole hole in either functional, which is no fresh test. Half a hole does as well on the oxides, but gives no separate first peak in the hydroxide. The heights weren't checked, and we found no measured spectrum of a film like these or of a defect. Sites with no such form, which can be most of them, give no value. Two sites that lead to one form count once, and a quantity is over those that have it in all its methods. The methods share their atoms, so they can agree on a difference that is only the sample's scatter."], "members": [{"member": "In:Ga:Zn = 1:0:2, cooled at 10 K/ps", "note": "Over 26 values, with a standard error of about 0.07. In 8, the form is shallow in r²SCAN, and may ionise in a larger cell. In 5, the form leaves a lasting rearrangement of the film. In 2, the form relaxes to another structure in HSE06. In 1, the form lies over another that a wider search found at its site.", "r²SCAN, whole hole": 531.48, "r²SCAN, half a hole": 531.22, "LAK, whole hole": 531.4}, {"member": "In:Ga:Zn = 1:1:4, cooled at 10 K/ps", "note": "Over 25 values, with a standard error of about 0.08. In 2, the form is shallow in r²SCAN, and may ionise in a larger cell. In 1, the form lies over another that a wider search found at its site. In 2, the form leaves a lasting rearrangement of the film.", "r²SCAN, whole hole": 531.87, "r²SCAN, half a hole": 531.65, "LAK, whole hole": 531.8}, {"member": "In:Ga:Zn = 0:1:2, cooled at 30 K/ps", "note": "Over 28 values, with a standard error of about 0.10. In 7, the form leaves a lasting rearrangement of the film.", "r²SCAN, whole hole": 532.08, "r²SCAN, half a hole": 531.94, "LAK, whole hole": 532.0}], "agreement": {"margin": 0.14, "all methods": {"on_each_member's_sign": {"agree": 3, "disagree": 0}, "on_each_pair's_order": {"agree": 3, "disagree": 0}}, "r²SCAN, half a hole against r²SCAN, whole hole": {"on_each_member's_sign": {"agree": 3, "disagree": 0}, "on_each_pair's_order": {"agree": 3, "disagree": 0}, "mean_difference": -0.207, "mean_absolute_difference_as_percent_of_the_mean_size": 0.0, "mean_absolute_difference_in_changes_between_members_as_percent_of_their_mean_size": 20.0}, "LAK, whole hole against r²SCAN, whole hole": {"on_each_member's_sign": {"agree": 3, "disagree": 0}, "on_each_pair's_order": {"agree": 3, "disagree": 0}, "mean_difference": -0.0767, "mean_absolute_difference_as_percent_of_the_mean_size": 0.0, "mean_absolute_difference_in_changes_between_members_as_percent_of_their_mean_size": 1.7}}}, {"quantity": "the mean over a film of the mean energy of the most changed O within 4 Å at charge +2, in eV", "methods_and_checks": ["Plane-wave PAW DFT in VASP 6.6.1, with the potentials In_d, Ga_d_GW, Zn, O and H, at 450 eV, in a periodic amorphous cell of about 72 metal atoms, made self-consistent at the one k-point (¼, ¼, ¼). Each run begins with a rough one in PBEsol, which in a charged cell gives a BRMIX warning, as it starts from neutral atoms. Every run is a single point at a structure that r²SCAN relaxed in our DFT code, in a cell that a learned potential had quenched. A defect's structure is a minimum from a search about one site. It needn't be the lowest there, nor its charge the stable one. The cell has one defect for about 100 O, and a uniform background cancels any charge. Its O are matched to the perfect film's by the least movement, which also names any vacant site, and a distance from the defect is from the nearest of that site and its H. The O K edge is the absorption of X-rays by one O's 1s electron, in the dipole approximation, as the mean of three polarisations. The cell is made self-consistent, without spin, with a whole 1s electron or half of one taken from that O and from the cell, in the meta-GGA r²SCAN or LAK. With that density held, the empty levels are found at four special k-points. A line's energy is its level, plus the cost in total energy of the whole hole in the same functional, plus one constant for each method, which puts crystalline ZnO's highest peak at 537.6 eV, the median of seven published spectra, which span 1.1 eV. Lines are Gaussians, 1 eV wide at half height, and there are no vibrations or excitations of a second electron. Everything is for 528 to 548 eV. The edge is where the cross-section first reaches 0.25 Mb, the mean energy is weighted by it, and a peak is a maximum that stands out by 3% of the highest. An initial-state shift is the depth of r²SCAN's 1s level with no hole, less the mean in the perfect cell. For that, the levels of the half of the atoms that lie furthest from the defect are aligned with the perfect cell's. The O is the hydroxyl's, or at a vacancy the one within 4 Å whose level the vacancy changes most, up or down. It's compared with the O at the same site of the perfect film. A film's spectrum would be the mean over all its O. In, Ga and Zn count as bonded to O within 2.65, 2.35 and 2.5 Å, and to H within 2.45, 2.2 and 2.25, and H to O within 1.3. At three sites in r²SCAN with a whole hole, a 3×3×3 mesh in place of the four k-points changed the cross-section by 1% on average, and moved the edge and peaks by at most 0.1 eV, though a faint peak can come or go. No larger cell was tried, and no second code has repeated a spectrum. Six measured peaks of crystalline β-Ga₂O₃, In₂O₃ and Mg(OH)₂ were compared with our nearest ones. On the scale that we had fixed beforehand, from the highest peaks of ZnO and MgO, r²SCAN's with a whole hole were 1.0 eV off on average, or 30% of the peaks' spacing, which misses our bar of 15%. That matched different peaks of MgO, so after seeing the spectra we set the scale here on ZnO alone. On it the miss is 0.5 eV (15%) with a whole hole in either functional, which is no fresh test. Half a hole does as well on the oxides, but gives no separate first peak in the hydroxide. The heights weren't checked, and we found no measured spectrum of a film like these or of a defect. Sites with no such form, which can be most of them, give no value. Two sites that lead to one form count once, and a quantity is over those that have it in all its methods. The methods share their atoms, so they can agree on a difference that is only the sample's scatter."], "members": [{"member": "In:Ga:Zn = 1:0:2, cooled at 10 K/ps", "note": "Over 31 values, with a standard error of about 0.04. In 13, the form leaves a lasting rearrangement of the film. In 1, the form relaxes to another structure in HSE06. In 5, the form lies over another that a wider search found at its site.", "r²SCAN, whole hole": 538.37, "r²SCAN, half a hole": 538.48, "LAK, whole hole": 538.32}, {"member": "In:Ga:Zn = 1:1:4, cooled at 10 K/ps", "note": "Over 24 values, with a standard error of about 0.05. In 6, the form leaves a lasting rearrangement of the film. In 2, the form lies over another that a wider search found at its site.", "r²SCAN, whole hole": 538.45, "r²SCAN, half a hole": 538.66, "LAK, whole hole": 538.39}, {"member": "In:Ga:Zn = 0:1:2, cooled at 30 K/ps", "note": "Over 31 values, with a standard error of about 0.04. In 6, the form lies over another that a wider search found at its site. In 18, the form leaves a lasting rearrangement of the film.", "r²SCAN, whole hole": 538.62, "r²SCAN, half a hole": 538.93, "LAK, whole hole": 538.55}], "agreement": {"margin": 0.07, "all methods": {"on_each_member's_sign": {"agree": 3, "disagree": 0}, "on_each_pair's_order": {"agree": 2, "disagree": 0, "too_close_to_tell": 1}}, "r²SCAN, half a hole against r²SCAN, whole hole": {"on_each_member's_sign": {"agree": 3, "disagree": 0}, "on_each_pair's_order": {"agree": 3, "disagree": 0}, "mean_difference": 0.21, "mean_absolute_difference_as_percent_of_the_mean_size": 0.0, "mean_absolute_difference_in_changes_between_members_as_percent_of_their_mean_size": 80.0}, "LAK, whole hole against r²SCAN, whole hole": {"on_each_member's_sign": {"agree": 3, "disagree": 0}, "on_each_pair's_order": {"agree": 2, "disagree": 0, "too_close_to_tell": 1}, "mean_difference": -0.06, "mean_absolute_difference_as_percent_of_the_mean_size": 0.0, "mean_absolute_difference_in_changes_between_members_as_percent_of_their_mean_size": 8.0}}}, {"quantity": "the mean over a film of the mean energy of the most changed O within 4 Å at charge 0, in eV", "methods_and_checks": ["Plane-wave PAW DFT in VASP 6.6.1, with the potentials In_d, Ga_d_GW, Zn, O and H, at 450 eV, in a periodic amorphous cell of about 72 metal atoms, made self-consistent at the one k-point (¼, ¼, ¼). Each run begins with a rough one in PBEsol, which in a charged cell gives a BRMIX warning, as it starts from neutral atoms. Every run is a single point at a structure that r²SCAN relaxed in our DFT code, in a cell that a learned potential had quenched. A defect's structure is a minimum from a search about one site. It needn't be the lowest there, nor its charge the stable one. The cell has one defect for about 100 O, and a uniform background cancels any charge. Its O are matched to the perfect film's by the least movement, which also names any vacant site, and a distance from the defect is from the nearest of that site and its H. The O K edge is the absorption of X-rays by one O's 1s electron, in the dipole approximation, as the mean of three polarisations. The cell is made self-consistent, without spin, with a whole 1s electron or half of one taken from that O and from the cell, in the meta-GGA r²SCAN or LAK. With that density held, the empty levels are found at four special k-points. A line's energy is its level, plus the cost in total energy of the whole hole in the same functional, plus one constant for each method, which puts crystalline ZnO's highest peak at 537.6 eV, the median of seven published spectra, which span 1.1 eV. Lines are Gaussians, 1 eV wide at half height, and there are no vibrations or excitations of a second electron. Everything is for 528 to 548 eV. The edge is where the cross-section first reaches 0.25 Mb, the mean energy is weighted by it, and a peak is a maximum that stands out by 3% of the highest. An initial-state shift is the depth of r²SCAN's 1s level with no hole, less the mean in the perfect cell. For that, the levels of the half of the atoms that lie furthest from the defect are aligned with the perfect cell's. The O is the hydroxyl's, or at a vacancy the one within 4 Å whose level the vacancy changes most, up or down. It's compared with the O at the same site of the perfect film. A film's spectrum would be the mean over all its O. In, Ga and Zn count as bonded to O within 2.65, 2.35 and 2.5 Å, and to H within 2.45, 2.2 and 2.25, and H to O within 1.3. At three sites in r²SCAN with a whole hole, a 3×3×3 mesh in place of the four k-points changed the cross-section by 1% on average, and moved the edge and peaks by at most 0.1 eV, though a faint peak can come or go. No larger cell was tried, and no second code has repeated a spectrum. Six measured peaks of crystalline β-Ga₂O₃, In₂O₃ and Mg(OH)₂ were compared with our nearest ones. On the scale that we had fixed beforehand, from the highest peaks of ZnO and MgO, r²SCAN's with a whole hole were 1.0 eV off on average, or 30% of the peaks' spacing, which misses our bar of 15%. That matched different peaks of MgO, so after seeing the spectra we set the scale here on ZnO alone. On it the miss is 0.5 eV (15%) with a whole hole in either functional, which is no fresh test. Half a hole does as well on the oxides, but gives no separate first peak in the hydroxide. The heights weren't checked, and we found no measured spectrum of a film like these or of a defect. Sites with no such form, which can be most of them, give no value. Two sites that lead to one form count once, and a quantity is over those that have it in all its methods. The methods share their atoms, so they can agree on a difference that is only the sample's scatter."], "members": [{"member": "In:Ga:Zn = 1:0:2, cooled at 10 K/ps", "note": "Over 26 values, with a standard error of about 0.04. In 8, the form is shallow in r²SCAN, and may ionise in a larger cell. In 5, the form leaves a lasting rearrangement of the film. In 2, the form relaxes to another structure in HSE06. In 1, the form lies over another that a wider search found at its site.", "r²SCAN, whole hole": 538.47, "r²SCAN, half a hole": 538.56, "LAK, whole hole": 538.42}, {"member": "In:Ga:Zn = 1:1:4, cooled at 10 K/ps", "note": "Over 25 values, with a standard error of about 0.05. In 2, the form is shallow in r²SCAN, and may ionise in a larger cell. In 1, the form lies over another that a wider search found at its site. In 2, the form leaves a lasting rearrangement of the film.", "r²SCAN, whole hole": 538.54, "r²SCAN, half a hole": 538.73, "LAK, whole hole": 538.49}, {"member": "In:Ga:Zn = 0:1:2, cooled at 30 K/ps", "note": "Over 28 values, with a standard error of about 0.04. In 7, the form leaves a lasting rearrangement of the film.", "r²SCAN, whole hole": 538.66, "r²SCAN, half a hole": 538.93, "LAK, whole hole": 538.61}], "agreement": {"margin": 0.07, "all methods": {"on_each_member's_sign": {"agree": 3, "disagree": 0}, "on_each_pair's_order": {"agree": 2, "disagree": 0, "too_close_to_tell": 1}}, "r²SCAN, half a hole against r²SCAN, whole hole": {"on_each_member's_sign": {"agree": 3, "disagree": 0}, "on_each_pair's_order": {"agree": 2, "disagree": 0, "too_close_to_tell": 1}, "mean_difference": 0.183, "mean_absolute_difference_as_percent_of_the_mean_size": 0.0, "mean_absolute_difference_in_changes_between_members_as_percent_of_their_mean_size": 94.7}, "LAK, whole hole against r²SCAN, whole hole": {"on_each_member's_sign": {"agree": 3, "disagree": 0}, "on_each_pair's_order": {"agree": 2, "disagree": 0, "too_close_to_tell": 1}, "mean_difference": -0.05, "mean_absolute_difference_as_percent_of_the_mean_size": 0.0, "mean_absolute_difference_in_changes_between_members_as_percent_of_their_mean_size": 0.0}}}]}